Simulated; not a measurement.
{"material": "amorphous Al₀.₈La₀.₂O₁.₀₉N₀.₂₇ on GaN", "family": "amorphous insulators on GaN and silicon carbide", "design": {"channel": "GaN", "host": "Al", "guest": "La", "share": 0.2, "nitrogen": 0.2}, "what": "band alignment of amorphous Al₀.₈La₀.₂O₁.₀₉N₀.₂₇ on GaN(0001)", "method": "The line-up is the mean of 10 stacks in r²SCAN, and the insulator's edges are the median of 6 vibrating cells in dielectric-dependent PBE0. All were quenched with the learned potential PET-MAD. The channel's edges are HSE06's, with spin–orbit coupling. The code is our DFT code, but for the channel's lattice and spin–orbit shift and the permittivity, which are VASP's. The interfaces are abrupt, with no interlayer. A stack has a gap if r²SCAN gives it over 0.3 eV at its one k-point. The others are averaged in, and the barriers are unsound if they are the majority. VASP is version 6.6.1, in our patched build r9 for the channel, and our patched build r10 for the permittivity. Stacks and cells of the glass are tested by their structures, with limits of our own, and those that fail are left out of the means. A stack fails if no chain of bonds leads through its insulator, if it holds a molecule of N₂, or if it partly crystallised. A cell of the glass fails for either of the last two reasons, and also counts as partly crystallised if neighbouring cations' bond-order vectors q₆ overlap by over 0.5 on average. One with a bond between two anions is also run in r²SCAN on 2×2×2 k-points, and fails unless it has a gap of at least 0.5 eV there. Any that fail several tests are counted under only one. The method's own check against measurements was made without these tests. PET-MAD gives forces in two ways, as the gradient of its energy and by a quicker direct prediction, which needn't agree with it. The glass alone was quenched with the gradient. The stacks, and the glasses in the method's own check against measurements, were quenched with the direct forces. On average, the middles of the stacks' films are 98% as dense as the glass. In 1 of the 10 stacks that count, the film has a bond between two anions. The optical permittivity is from r²SCAN in VASP.", "check_against_measurements": {"summary": "Barriers for holes were compared with 18 photoemission values from three groups, mostly of simple oxides on GaN. A change of insulator within one group's values was 0.63 eV off, against 1.03 eV for predicting no change, but among the metal oxides alone it was hardly better than predicting no change. Barriers for electrons failed the same check (1.6 eV off, no better than no change), and oxynitrides, the interface's own dipole and the other properties are unchecked.", "properties": {"barrier for holes": {"bar": "missed, with an error in a change of 0.63 eV, where 0.5 was allowed and predicting no change gives 1.03", "least_change_taken_as_resolved": "0.65 eV"}}, "failed": {"barrier for electrons": "an error in a change of 1.63 eV, against a bar of 0.50 and 1.60 for predicting no change"}}, "known_limit": "Against 12 measured cases on GaN and SiC, ten of this method's conduction edges were within about 0.8 eV, as often high as low. MgO's was about 3 eV too low, and that of an oxide of Al and Ti 1.5 eV too high. So a change in the barrier for electrons between insulators was no better than predicting none.", "caveats": ["By our own rule, a cell is partly crystallised if its cations' strongest Bragg peak is over half a perfect crystal's. Glassy ones have 0.15 to 0.4 of it, and some lie between.", "The hybrid's gaps of these glasses can miss those of real films by about 2 eV either way. Silica's is 9.9 eV against a measured 8.9 (Afanas'ev and Stesmans, 2000), and MgO's barriers on GaN are 2.3 eV for holes and 0.1 for electrons, against a measured 1.2 and 2.8 (Supardan and colleagues, 2019)."], "against_photoemission": "This very pair wasn't compared. In the check's Al₂O₃ on GaN, the insulator's conduction edge over the channel's valence edge is 0.13 eV above the median of 3 series of measurements (whose values span 0.8 eV), and the barrier for holes is within 0.1 eV of the median of 2 series of measurements (whose values span 0.8 eV). Nitrogen moves the valence edge, and this design may miss by another amount.", "percent_of_stacks_with_a_gap": 90.0, "channel_gap_ev": 3.154, "values": {"electron_barrier_ev": 2.019, "hole_barrier_ev": 0.15, "insulator_gap_ev": 5.323, "density_g_cm3": 3.785, "optical_permittivity": 3.326}, "standard_errors_of_sampling": {"electron_barrier_ev": 0.168, "hole_barrier_ev": 0.197, "insulator_gap_ev": 0.184, "density_g_cm3": 0.036, "optical_permittivity": 0.03}, "tests_of_the_structures": {"stacks": {"calculated": 10, "passed": 10}, "cells_of_the_glass": {"calculated": 6, "passed": 6}}, "definitions": "The barrier for holes is the channel's valence edge less the insulator's, and that for electrons is the insulator's conduction edge less the channel's. By our own rule, the glass's valence edge passes over one filled level for every 20 anions, which in oxides usually puts it 0.2 to 0.7 eV under the highest, and with nitrogen can put it further. Its conduction edge passes over up to as many empty levels that are spread over fewer than ten atoms.", "run_times": ["r²SCAN and HSE06 on the channel's crystal in our DFT code (4 atoms): 11 s on 16 vCPUs (Intel Xeon).", "melt and quench of the insulator on the channel with PET-MAD, 10 runs (306 atoms): 1,052 to 4,009 s each on 16 vCPUs (AMD EPYC, Intel Xeon).", "r²SCAN relaxation of the stack in our DFT code, 10 runs (396 atoms): 361 to 1,203 s each on 16 vCPUs (AMD EPYC, Intel Xeon).", "melt, quench and vibrations of the glass with PET-MAD, on its energy's gradient, 6 runs (118 atoms): 2,925 to 10,818 s each on 4 vCPUs (AMD EPYC).", "r²SCAN relaxation of the glass in our DFT code, 6 runs (118 atoms): 113 to 396 s each on 16 vCPUs (AMD EPYC, Intel Xeon).", "levels of the glass in our DFT code, once with HSE06 and twice with dielectric-dependent PBE0, 6 runs (118 atoms): 225 to 606 s each on 16 vCPUs (AMD EPYC, Intel Xeon)."]}